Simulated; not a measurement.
{"what": "Modifying a surface, as before an etch: added HF, on bare monoclinic ZrO₂(-111)", "coverage": "4 HF molecules in the cell, which is 3.0 per nm², or 4/3 for each (1×1) cell of the unreconstructed face", "series": "The coverage changes, through 1, 2, 4, 7, 9 and 14 in the cell.", "method": "Plane-wave PAW DFT in our DFT code, with a smooth cutoff centred on 570 eV, a Γ-centred 2×2 mesh, a dipole correction, and Gaussian smearing of 0.02 eV, extrapolated to zero. Slabs and gases were relaxed in r²SCAN+rVV10. RPBE, rev-vdW-DF2 and HSE06 are single points on the r²SCAN+rVV10 structures and lattice, and of those only rev-vdW-DF2 has dispersion. The cell keeps the untreated lattice, so a modified layer can be strained. Energies have no zero-point, thermal or spin–orbit terms, and none is a barrier. Each slab's energy had a search for lower electronic states, spin-polarised ones included (a lighter one in HSE06). Each gas is the lowest of a few shapes, in each functional's own lowest spin, which needn't be the measured ground state.", "starting_surface": "Zr₃₆O₇₂, over 133.1 Å². The slab was cut from the bulk crystal, with 3 trilayers, of which the lowest is held. Its back is bare and relaxed.", "search": "Basin hopping with short anneals, on the learned potentials PET-MAD-XS and PET-MAD-S (1.6), which have no spin, tried 8,273 structures, with the added atoms on the surface, in its bonds and beneath it. From the lowest, 200 more were tried on another learned potential. The lowest structures on like materials, at a neighbouring coverage (after a further search) and with other added elements were also tried here, first on a learned potential. The structure shown was missed by this coverage's own search, and made from the lowest with another element in the added one's place. The surface's own atoms could move, but none was added or lost. A structure didn't count if a molecule had come off (but for a hydride that hydrogen bonds hold), if two like added atoms had bonded, if one lay among the held atoms, or if it stood over 6 Å above the starting top. DFT calculated 20 of them and relaxed 16, with PET-MAD-S choosing the optimiser's steps. The lowest in this cell needn't be the real surface's form, nor one that it can reach.", "known_errors": "This surface's values haven't been checked against measurements. On elemental metals, r²SCAN+rVV10 overbound 14 measured adatoms by a mean 12% of their bonds (0.41 eV), and RPBE erred by 5%. Against nine measured enthalpies of reactions among main-group gases, the bare electronic energies were off by a mean 2% (0.16 eV) in r²SCAN+rVV10, 8% in RPBE, 5% in rev-vdW-DF2 and 2% in HSE06. Against four of tungsten's fluorides, which also lack spin–orbit coupling, r²SCAN+rVV10 overbound by a mean 7% (0.9 eV). Removal energies haven't been checked against measurements, and aren't etch rates. They can jump by several eV between coverages, with how well the hole heals. Of about 1,600 whose remaining atoms another calculation also reached, a fifth were over 10% lower with the rest in its lowest known form. RPBE's removal energies can be far below the others'. In one test each on Si, TiN and HfO₂, relaxing the slabs in RPBE at its own volume raised them by 1, 5 and 19% (up to 0.65 eV), which closed under a fifth of that difference. A second search, twice as hard and from another seed, ended over 0.05 eV a cell above or below the first in 3 of 78 plain overlayers, and in 33 of 76 rebuilt layers. Those 33 differed by a median 3% of the mean reaction energy (0.04 eV), and four by over 10%. On the same structures and one k-point, VASP differed from our DFT code by a mean 0.7% in both 173 reaction energies (0.01 eV) and 100 removal energies (0.03 eV). Lower structures can still have been missed. A rebuilt layer's shift of levels depends on the structure that its search ended in, which all the methods share. In 76 such layers a second search moved it by a mean 22% (0.24 eV) in r²SCAN+rVV10, and by up to 2 eV, with a change of sign. It moved 78 plain overlayers' shifts by a mean 4%, and seven of those by 0.05 to 0.5 eV.", "lowest_structure_in_r²SCAN+rVV10": "Back bonds broken in the cell: 2. Added atoms that lie beneath a neighbour, other than H on N, O or a halogen: 0. Still whole: 0 of the 4 HF. New bonds among the surface's own atoms: 1 Zr–O. Formed, and still on the surface: 1 H₂O (1 bonded to an atom of the surface).", "reaction_energies_eV (negative is downhill)": [{"reaction": "HF(g) → HF(surface, split or whole)", "mean_from_the_starting_surface": {"r²SCAN+rVV10": -2.02, "RPBE": -1.28, "rev-vdW-DF2": -1.79, "HSE06": -1.69}, "methods_on_its_sign": "they agree", "mean_from_2_to_4_in_the_cell": {"r²SCAN+rVV10": -1.91, "RPBE": -1.25, "rev-vdW-DF2": -1.7, "HSE06": -1.63}}], "taking_off_an_atom": {"about": "The energy to take one atom of the surface into the gas, alone or with ligands from within 5 Å. PET-MAD-S ranked up to 12 unlike atoms that have enough within that reach, mostly with only their own and the nearest others, and DFT relaxed what the easiest of those left behind. That had no further search, so each value is an upper bound on its reaction's energy in this cell. A lone atom was taken from a modified site. Bonds and moves are net changes, since a like atom can drop into the hole. Only these products were tried.", "from_this_surface": [{"leaves_as": "ZrF₄(g)", "its_unpaired_electrons_in_r²SCAN+rVV10": 0, "energy_eV": {"r²SCAN+rVV10": 7.21, "RPBE": 3.24, "rev-vdW-DF2": 6.14, "HSE06": 5.52}, "methods_on_the_sign": "they agree", "bonds_cut": {"Zr–O": 6, "Zr–F": 5}, "net_bonds_gained_by_the_rest": {"Zr–O": -1}, "its_ligands": "It had none of its 4 ligands, and took 4 from other atoms.", "atoms_tried": 2, "largest_move_of_the_rest_Å": 1.45, "with_the_rest_in_its_lowest_known_form": {"about": "Another calculation reached a lower structure of the remaining atoms, by taking ZrCl₄ off the surface with added HCl (4 in the cell), in another structure of that surface. Getting there from this one may take several hops, which weren't calculated.", "energy_eV": {"r²SCAN+rVV10": 5.61, "RPBE": 2.17, "rev-vdW-DF2": 4.72, "HSE06": 4.08}}}, {"leaves_as": "H₂O(g)", "its_unpaired_electrons_in_r²SCAN+rVV10": 0, "energy_eV": {"r²SCAN+rVV10": 1.33, "RPBE": 0.77, "rev-vdW-DF2": 1.2, "HSE06": 1.1}, "methods_on_the_sign": "they agree", "bonds_cut": {"Zr–O": 1}, "its_ligands": "It had 2 of its 2 ligands already.", "atoms_tried": 11, "largest_move_of_the_rest_Å": 0.73}]}, "the_modified_layer": {"about": "All in r²SCAN+rVV10, as means over each group. For the surface's own atoms, two numbers are the values before and after the modification. Bonds are judged by distance. A back bond joins two of the starting surface's atoms, other than H and terminal groups, and counts as broken once it's 25% longer or another atom has gone into it. ICOHP (more negative for a stronger covalent bond, and not a bond energy) and the bond order ICOBI come from our DFT code's own, still provisional projection, and compare only between bonds of the same elements. Bader's charges are left out where their basins are in doubt. Löwdin's depend on the projection, and show only trends.", "added_atoms": [{"atoms": "3 F, bonded to 1 Zr", "height_over_those_Å": 1.7, "Bader_charge_e": -0.78, "Löwdin_charge_e": -0.53, "F–Zr": {"length_Å": 2.047, "ICOHP_eV": -4.74, "ICOBI": 0.55}}, {"atoms": "1 F, bonded to 2 Zr", "height_over_those_Å": 1.32, "Bader_charge_e": -0.79, "Löwdin_charge_e": -0.5, "F–Zr": {"length_Å": 2.172, "ICOHP_eV": -3.39, "ICOBI": 0.37}}, {"atoms": "4 H, bonded to 1 O", "height_over_those_Å": 0.4, "Bader_charge_e": 0.62, "Löwdin_charge_e": 0.42, "H–O": {"length_Å": 0.971, "ICOHP_eV": -9.19, "ICOBI": 0.77}}], "lowest_and_highest_added_atom_over_the_starting_top_Å": [0.03, 1.18], "mean_distance_to_the_nearest_like_added_atom_Å": {"H": 3.46, "F": 4.15}, "the_surface's_atoms": [{"atoms": "2 O, bonded to 1 H of the added atoms", "rise_Å": 0.09, "Bader_charge_e": [-1.22, -1.28], "change_of_Löwdin_charge_e": -0.08, "back_bonds_an_atom": {"before": 2.0, "kept": 2.0}, "kept_back_bonds": {"to": "Zr", "length_Å": [1.979, 2.179], "ICOHP_eV": [-6.47, -3.91], "ICOBI": [0.952, 0.499]}}, {"atoms": "1 O, bonded to 2 H of the added atoms", "rise_Å": 1.03, "Bader_charge_e": [-1.21, -1.23], "change_of_Löwdin_charge_e": -0.01, "back_bonds_an_atom": {"before": 2.0, "kept": 0.0, "broken": 2.0, "new": {"Zr": 1.0}}}, {"atoms": "5 Zr, bonded to 1 F of the added atoms", "rise_Å": 0.02, "Bader_charge_e": [2.65, 2.69], "change_of_Löwdin_charge_e": 0.04, "back_bonds_an_atom": {"before": 6.2, "kept": 5.8, "broken": 0.4}, "kept_back_bonds": {"to": "O", "length_Å": [2.15, 2.165], "ICOHP_eV": [-4.16, -4.01], "ICOBI": [0.555, 0.531]}}], "broken_back_bonds_in_the_cell": 2}, "levels_eV": {"about": "The edges are the highest filled and lowest empty levels on the mesh, from the vacuum over the top face. The whole slab's are often states of its untreated back, so the upper half's take only levels with a third or more of their weight above about the starting slab's middle, and can jump by 1 eV or more as a level crosses that share. They are a thin slab's, which may be surface states, and aren't the bulk's ionisation energy or electron affinity.", "edges": {"r²SCAN+rVV10": {"before": {"whole_slab": [-6.85, -2.73], "upper_half": [-6.86, -2.73]}, "after": {"whole_slab": [-6.62, -2.53], "upper_half": [-6.98, -2.53]}}, "HSE06": {"before": {"whole_slab": [-7.54, -2.34], "upper_half": [-7.55, -2.34]}, "after": {"whole_slab": [-7.32, -2.15], "upper_half": [-7.72, -2.15]}}}, "rise_of_the_vacuum_level_over_the_held_atoms'_potential": {"r²SCAN+rVV10": -0.23, "RPBE": -0.18, "rev-vdW-DF2": -0.23, "HSE06": -0.22}}, "other_structures": {"others_that_r²SCAN+rVV10_relaxed_to_within_0.01_to_0.2_eV_a_cell": 6, "some_with_other_sites_or_bonds (which needn't be the next lowest)": [{"r²SCAN+rVV10_energy_above_this_one_eV_a_cell": 0.1, "added_atoms": "4 H bonded to 1 O; 3 F bonded to 1 Zr; 1 F bonded to 2 Zr. Broken bonds of the surface's own: 0."}]}, "structure": {"about": "Relaxed in r²SCAN+rVV10, in Cartesian Å, and without its 63 deepest atoms.", "cell": [[11.97, 0.0, 0.0], [-4.981, 11.115, 0.0], [0.0, 0.0, 28.0]], "added": ["H 5.38 4.54 11.99", "H 6.28 3.28 11.84", "H 0.97 9.39 11.62", "H 0.30 2.00 11.61", "F 7.79 2.86 11.39", "F -3.22 10.73 11.13", "F 2.40 7.14 11.07", "F 6.71 6.33 10.84"], "others": ["O 5.34 3.59 11.84", "O 1.08 10.02 10.90", "O 0.42 2.63 10.89", "O -2.33 5.46 10.29", "O 3.35 1.75 10.29", "O 4.04 9.19 10.26", "O -1.51 9.03 10.13", "O 4.13 5.43 10.13", "O 9.81 1.67 10.13", "O 0.17 5.31 10.01", "O 6.50 9.00 10.00", "O 5.80 1.53 9.88", "Zr -0.57 11.03 9.86", "Zr -1.21 3.62 9.84", "Zr 5.05 7.34 9.84", "Zr 4.57 3.37 9.68", "Zr -1.09 7.06 9.57", "Zr 5.25 10.78 9.56", "Zr 7.72 2.10 9.50", "Zr -3.57 9.55 9.50", "Zr 2.06 5.86 9.49", "O 6.55 3.97 9.27", "Zr 1.57 1.79 9.25", "Zr 2.21 9.20 9.25", "Zr 7.87 5.51 9.21", "O 0.20 0.27 9.18", "O 0.84 7.67 9.13", "O 2.50 3.81 8.94", "O 8.14 0.10 8.89", "O -3.17 7.51 8.89", "O 8.99 3.67 8.65", "O -2.29 11.08 8.61", "O 3.35 7.41 8.59", "O 0.50 10.34 8.33", "O -0.14 3.00 8.32", "O 6.15 6.67 8.32", "O 4.52 2.91 7.65", "O -1.17 6.55 7.63", "O 5.16 10.28 7.62", "O 1.67 5.70 7.30", "O -3.99 9.41 7.28", "O 7.32 2.00 7.27", "O 1.80 1.90 7.09", "O 8.11 5.60 7.09", "O 2.46 9.32 7.07"]}, "run_times": ["r²SCAN+rVV10 relaxation of the starting surface in our DFT code, with other functionals' single points (108 atoms): 527 s on 16 vCPUs (AMD EPYC).", "r²SCAN+rVV10 relaxations of a gas in our DFT code, with other functionals' single points, 3 runs (2 to 5 atoms): 324 to 1,851 s each on 8 vCPUs (AMD EPYC, Intel Xeon).", "relaxations with the treatment undone, on the learned potential PET-MAD-S (1.6): 48 s on 16 vCPUs (AMD EPYC 9755).", "HSE06 single points in our DFT code, from r²SCAN+rVV10's states (108 atoms): 49 s on one H200.", "basin hopping on the learned potentials PET-MAD-XS and PET-MAD-S (1.6), 3 runs (116 atoms): 1,267 to 3,110 s each on 16 vCPUs (AMD EPYC, Intel Xeon).", "random changes to structures, with no calculation: 9 s on 4 vCPUs (AMD EPYC).", "relaxations with a learned potential, and not DFT, 4 runs (116 atoms): 2 to 28 s each on one shared H100.", "r²SCAN+rVV10 relaxations of a coverage's candidates in our DFT code, with other functionals' single points, 2 runs (116 atoms): 969 to 2,220 s each on 16 vCPUs (AMD EPYC, Intel Xeon).", "r²SCAN+rVV10 relaxations of the surfaces that products leave behind, in our DFT code, with other functionals' single points (111 atoms): 1,734 s on 16 vCPUs (AMD EPYC).", "HSE06 single points in our DFT code, from r²SCAN+rVV10's states (116 atoms): 115 s on one H100."]}